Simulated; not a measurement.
{"formula": "Y8Se", "space_group": "P-62m", "property": "electric field gradients and quadrupole couplings", "method": {"name": "r²SCAN", "program": "dft", "known_error": "In our tests on 74 crystals, none a known magnet or with a U, 83 quadrupole couplings lay typically 10% from the measured ones, but small ones can be far off, and in four salts with nearly degenerate d orbitals Fe's Mössbauer splittings were mostly 1.6 to 3 times too large."}, "notes": ["The gradients are for atoms at rest. Vzz is the tensor's principal value of largest size. A site's number counts its element's sites in the structure's order."], "caution": "Some of these results are doubtful; see the notes after them.", "structure": {"cell": {"a": 9.191, "c": 3.809}, "sites": [["Y", "2c", "1/3", "2/3", 0], ["Y", "3f", 0.2527, 0, 0], ["Y", "3g", 0.6026, 0, 0.5], ["Se", "1b", 0, 0, 0.5]], "relaxed_in": "r²SCAN", "starting_structure": "a calculated one from the Open Quantum Materials Database"}, "values": {"sites": {"Y1": {"Vzz_1e21_V_per_m2": -2.57, "asymmetry": 0.17}, "Y2": {"Vzz_1e21_V_per_m2": null}, "Y3": {"Vzz_1e21_V_per_m2": -7.08, "asymmetry": 0.26}, "Se": {"Vzz_1e21_V_per_m2": -6.92, "asymmetry": 0.0, "Vzz_axis": "along c"}}}, "ground_state": {"method": "r²SCAN", "program": "dft", "energy_above_hull_meV_per_atom": 43, "magnetic_order": "ferrimagnetic"}, "notes_on_the_results": {"notes": ["In 10²¹ V/m², Vzz comes out as +0.48 (asymmetry 0.57) at Y2. That isn't given as a value, since it changes much with the k-points.", "By Löwdin's projections, Se's p orbital along the axis of Vzz holds 1.60 electrons, and the two across it 1.56 each on average. These counts move charge from anions to cations, so they compare only between sites with like neighbours, and to about 0.03 electron. In our tests an imbalance of under 0.2 electron followed the gradient poorly.", "At Y1 and Y3, a coarser mesh of k-points may change the gradient by up to a quarter, or by 0.04 × 10²¹ V/m² where it is small.", "The gradients are those of the magnetic state, whose order, uneven filling of the orbitals or slight distortion can give a site a gradient or an asymmetry that the structure's symmetry forbids. Where it makes a site's atoms differ, the largest is given. Vzz runs from −2.57 to −2.34 at Y1 and from −0.48 to +0.48 at Y2.", "The remaining notes are on the crystal's structure and ground state.", "DFT often gives a metal weak moments that the real one lacks, so this one's may not be real.", "In its magnetic order, a distortion shifts atoms by up to 0.02 Å, which is averaged out in the structure that is given."]}, "run_times": {"this_property": ["r²SCAN single point with electric field gradients (18 atoms, 392 k-points, spin-polarised): 42 min on 32 vCPUs (Intel Xeon).", "r²SCAN single point with electric field gradients (18 atoms, 160 k-points, spin-polarised): 22 min on 16 vCPUs (AMD EPYC).", "r²SCAN single point, with its SCF unconverged (18 atoms, 324 k-points, spin-polarised): 28 min on 16 vCPUs (Intel Xeon).", "r²SCAN single point (18 atoms, 324 k-points, spin-polarised): 22 min on 32 vCPUs (AMD EPYC).", "Together these used 47 vCPU-hours."]}}